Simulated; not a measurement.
{"material": "amorphous Zr₀.₈Ta₀.₂O₂.₁ on Si₃Ge", "family": "amorphous insulators on silicon, germanium and other cubic channels", "design": {"channel": "Si3Ge", "host": "Zr", "guest": "Ta", "share": 0.2, "nitrogen": 0}, "what": "one periodic stack of amorphous Zr₀.₈Ta₀.₂O₂.₁ and Si₃Ge(001), with two interfaces", "formula": "Ta8Zr32Ge24O100Si64", "method": "A stack is periodic, with two abrupt interfaces on Si₃Ge(001), and has no native oxide, interlayer, hydrogen or fixed charge. The insulator has just enough extra anions to take the electrons of the faces' cut bonds. The channel is an unstrained, ordered cell of eight atoms, and not a random alloy. The insulator was melted and quenched between the faces by the learned potential PET-MAD, with every mass set to 25 u, under restraints that keep the channel whole, its back bonds free of anions, the anions apart and the film unpolarised. Then r²SCAN relaxed it for up to about eight steps at one k-point, with the channel's inner planes held, and lined up the two sides by the potentials at their atoms. The insulator's edges are medians over 6 cells of the glass alone, which PET-MAD quenched and r²SCAN relaxed. They are from PBE0 with 1/ε∞ of exact exchange, in one snapshot of PET-MAD's zero-point and 300 K vibrations. The channel's edges are HSE06's at r²SCAN's lattice, with the valence edge raised as spin–orbit coupling raises r²SCAN's. The code is our DFT code, but for the channel's lattice and spin–orbit shift and the glass's ε∞, which are VASP's.", "check_against_measurements": {"summary": "This method failed its check, against internal photoemission from one group on 12 channels and photoemission from seven groups on silicon. Between channels, a change in the insulator's conduction edge over the channel's valence edge was 0.68 eV off (root mean square), where 0.5 was allowed and predicting no change gives 0.70. A change of insulator was 0.69 eV off for electrons, against 0.64, and 0.87 for holes, against 0.92. Without silica, both were about twice as far off as predicting no change. Against internal photoemission, the conduction edges of insulators other than silica lay 0.5 eV too low on silicon, on average, and 0.5 eV too high on germanium. Barriers for holes were 0.7 eV too high on average, and Al₂O₃'s and HfO₂'s on silicon 0.9 to 2.3 eV too high. Nine of the alloy channels weren't compared, SiGe among them. The channel's gap, which the barrier for electrons subtracts, is unchecked, as are the density, the permittivity and the bonds.", "properties": {}}, "caveats": ["The potential feels no long-range field, and it sets where the ions near the interface end up, and so the interface's dipole. Melting eight pairs again in r²SCAN moved their mean barriers by up to 0.7 eV, and the standard errors leave that out.", "A stack has a gap if r²SCAN gives it over 0.3 eV at its one k-point. The others are averaged in, and the mean is unsound if they are the majority.", "By our own rule, a cell is partly crystallised if its cations' strongest Bragg peak is over half a perfect crystal's. Glassy ones have 0.15 to 0.4 of it, and some lie between.", "The hybrid's gaps of these glasses can miss those of real films by about 2 eV either way. Silica's is 9.9 eV against a measured 8.9 (Afanas'ev and Stesmans, 2000)."], "against_photoemission": "This very pair wasn't compared. In the check's ZrO₂ on Si, the insulator's conduction edge over the channel's valence edge is 0.57 eV below the median of 3 series of measurements (whose values span 1.0 eV), and the barrier for holes is 0.30 eV above the median of 3 series of measurements (whose values span 0.6 eV). This design may miss by another amount.", "this_stack": {"electron_barrier_ev": null, "hole_barrier_ev": null, "r2scan_gap_at_one_k_point_ev": 1.084}, "mean_of_all_stacks": {"electron_barrier_ev": null, "hole_barrier_ev": null, "percent_with_a_gap": 100.0}, "partly_crystallised": false, "strongest_bragg_peak_of_the_cations": 0.352, "mean_atom_of_the_channel_faces": {"bonds_to_insulator_anions": 2.0, "bonds_to_insulator_cations": 0.0, "bonds_along_the_face": 0.0, "share_with_under_four_bonds": 0.0}, "largest_force_left_ev_angstrom": 0.316, "quench_ps": 13.8, "structure_from_learned_potential": {"lattice_angstrom": [[10.99, 0.0, 0.0], [0.0, 10.99, 0.0], [0.0, 0.0, 32.836]], "sites_fractional": [["Si", 0.0234, 0.0346, 0.4171], ["Si", 0.2325, 0.234, 0.4193], ["Si", 0.9848, 0.4848, 0.4151], ["Si", 0.2862, 0.7919, 0.4292], ["Si", 0.5091, 0.981, 0.4218], ["Si", 0.7837, 0.2768, 0.4211], ["Si", 0.5271, 0.5251, 0.4208], ["Si", 0.7356, 0.7271, 0.4186], ["Ge", 0.1272, 0.3727, 0.3759], ["Si", 0.3871, 0.1263, 0.3819], ["Ge", 0.1348, 0.879, 0.3819], ["Si", 0.3788, 0.6371, 0.3831], ["Ge", 0.6276, 0.3746, 0.38], ["Si", 0.8828, 0.1372, 0.3756], ["Ge", 0.6292, 0.8684, 0.3758], ["Si", 0.879, 0.6281, 0.3762], ["Si", 0.0029, 0.2537, 0.3325], ["Ge", 0.2575, 0.0048, 0.3366], ["Si", 0.0057, 0.7553, 0.3368], ["Ge", 0.2565, 0.5081, 0.3373], ["Si", 0.5016, 0.2506, 0.3369], ["Ge", 0.7545, 0.0038, 0.3356], ["Si", 0.4979, 0.7486, 0.335], ["Ge", 0.7518, 0.5013, 0.3348], ["Si", 0.1236, 0.1264, 0.2929], ["Si", 0.3764, 0.3736, 0.2929], ["Si", 0.1236, 0.6264, 0.2929], ["Si", 0.3764, 0.8736, 0.2929], ["Si", 0.6236, 0.1264, 0.2929], ["Si", 0.8764, 0.3736, 0.2929], ["Si", 0.6236, 0.6264, 0.2929], ["Si", 0.8764, 0.8736, 0.2929], ["Si", 0.9986, 0.0014, 0.2519], ["Si", 0.2514, 0.2486, 0.2519], ["Si", 0.9986, 0.5014, 0.2519], ["Si", 0.2514, 0.7486, 0.2519], ["Si", 0.4986, 0.0014, 0.2519], ["Si", 0.7514, 0.2486, 0.2519], ["Si", 0.4986, 0.5014, 0.2519], ["Si", 0.7514, 0.7486, 0.2519], ["Ge", 0.1236, 0.3736, 0.2101], ["Si", 0.3764, 0.1264, 0.2101], ["Ge", 0.1236, 0.8736, 0.2101], ["Si", 0.3764, 0.6264, 0.2101], ["Ge", 0.6236, 0.3736, 0.2101], ["Si", 0.8764, 0.1264, 0.2101], ["Ge", 0.6236, 0.8736, 0.2101], ["Si", 0.8764, 0.6264, 0.2101], ["Si", 0.9986, 0.2486, 0.1673], ["Ge", 0.2514, 0.0014, 0.1673], ["Si", 0.9986, 0.7486, 0.1673], ["Ge", 0.2514, 0.5014, 0.1673], ["Si", 0.4986, 0.2486, 0.1673], ["Ge", 0.7514, 0.0014, 0.1673], ["Si", 0.4986, 0.7486, 0.1673], ["Ge", 0.7514, 0.5014, 0.1673], ["Si", 0.1236, 0.1264, 0.1255], ["Si", 0.3764, 0.3736, 0.1255], ["Si", 0.1236, 0.6264, 0.1255], ["Si", 0.3764, 0.8736, 0.1255], ["Si", 0.6236, 0.1264, 0.1255], ["Si", 0.8764, 0.3736, 0.1255], ["Si", 0.6236, 0.6264, 0.1255], ["Si", 0.8764, 0.8736, 0.1255], ["Si", 0.001, 0.0013, 0.082], ["Si", 0.2427, 0.2562, 0.0838], ["Si", 0.0021, 0.5006, 0.0843], ["Si", 0.2491, 0.7531, 0.0825], ["Si", 0.4961, 0.0068, 0.0825], ["Si", 0.7528, 0.2436, 0.0831], ["Si", 0.4942, 0.5009, 0.0859], ["Si", 0.7456, 0.7601, 0.0879], ["Ge", 0.1172, 0.376, 0.0369], ["Si", 0.3664, 0.1358, 0.0423], ["Ge", 0.1253, 0.8757, 0.037], ["Si", 0.381, 0.6312, 0.043], ["Ge", 0.6097, 0.3619, 0.0458], ["Si", 0.8824, 0.128, 0.0381], ["Ge", 0.6291, 0.8808, 0.0422], ["Si", 0.8789, 0.642, 0.0513], ["Si", 0.0107, 0.2359, 0.9915], ["Ge", 0.2368, 0.0314, 0.9933], ["Si", 0.9817, 0.7516, 0.0006], ["Ge", 0.2698, 0.4979, 0.9966], ["Si", 0.4708, 0.2673, 0.998], ["Ge", 0.7793, 0.9758, 0.9943], ["Si", 0.5312, 0.7305, 0.0038], ["Ge", 0.7294, 0.5245, 0.0194], ["O", 0.2697, 0.7758, 0.899], ["Zr", 0.1552, 0.8424, 0.5254], ["O", 0.0534, 0.5464, 0.4531], ["Zr", 0.7742, 0.2032, 0.757], ["O", 0.1858, 0.3924, 0.6398], ["Zr", 0.4107, 0.1235, 0.9051], ["O", 0.7869, 0.9013, 0.5305], ["Zr", 0.791, 0.8329, 0.6362], ["O", 0.8368, 0.4445, 0.9891], ["O", 0.0462, 0.0721, 0.83], ["O", 0.042, 0.6637, 0.9671], ["Ta", 0.6884, 0.5057, 0.7527], ["Zr", 0.2029, 0.5471, 0.6733], ["O", 0.7478, 0.4891, 0.5959], ["Zr", 0.1397, 0.8338, 0.6234], ["Zr", 0.8578, 0.881, 0.7949], ["Ta", 0.8081, 0.3935, 0.9347], ["O", 0.568, 0.6655, 0.6192], ["O", 0.6354, 0.3956, 0.9473], ["Zr", 0.9518, 0.7247, 0.7127], ["O", 0.0821, 0.0208, 0.7216], ["O", 0.9257, 0.3267, 0.778], ["O", 0.2395, 0.5065, 0.5206], ["O", 0.0403, 0.3285, 0.5046], ["Zr", 0.1821, 0.1926, 0.513], ["Zr", 0.8214, 0.7276, 0.5203], ["O", 0.4345, 0.011, 0.7262], ["Zr", 0.8677, 0.3164, 0.5171], ["Zr", 0.061, 0.529, 0.5132], ["O", 0.2808, 0.0707, 0.8664], ["O", 0.2398, 0.7926, 0.5746], ["O", 0.0798, 0.5615, 0.8754], ["Zr", 0.3794, 0.4062, 0.5102], ["O", 0.7579, 0.0782, 0.7055], ["O", 0.8408, 0.754, 0.8429], ["O", 0.939, 0.9886, 0.4545], ["O", 0.1098, 0.2012, 0.572], ["O", 0.3757, 0.5845, 0.7933], ["O", 0.6499, 0.3563, 0.7817], ["O", 0.8969, 0.0571, 0.7712], ["Zr", 0.9125, 0.1505, 0.8703], ["O", 0.0009, 0.3071, 0.8627], ["Zr", 0.7169, 0.6328, 0.8591], ["O", 0.6763, 0.895, 0.7911], ["O", 0.9828, 0.7506, 0.7758], ["O", 0.4633, 0.9555, 0.8101], ["O", 0.5886, 0.4671, 0.8712], ["O", 0.2331, 0.55, 0.9473], ["Zr", 0.6303, 0.9474, 0.729], ["Ta", 0.1571, 0.7288, 0.7833], ["O", 0.0439, 0.93, 0.5801], ["O", 0.4753, 0.4668, 0.4621], ["O", 0.7695, 0.1776, 0.8225], ["O", 0.6357, 0.623, 0.432], ["Ta", 0.1348, 0.6641, 0.9147], ["O", 0.8379, 0.7265, 0.5874], ["O", 0.1509, 0.3301, 0.7914], ["O", 0.0288, 0.8031, 0.9034], ["Zr", 0.9955, 0.4411, 0.8259], ["O", 0.6368, 0.6199, 0.7928], ["O", 0.7868, 0.7869, 0.461], ["O", 0.6359, 0.8542, 0.669], ["O", 0.0012, 0.165, 0.6381], ["O", 0.3942, 0.3167, 0.8987], ["O", 0.9989, 0.0315, 0.9054], ["O", 0.2436, 0.0866, 0.7676], ["O", 0.9629, 0.8694, 0.6653], ["Zr", 0.845, 0.8646, 0.9073], ["O", 0.8151, 0.8433, 0.7325], ["O", 0.8815, 0.3867, 0.4327], ["O", 0.5208, 0.9714, 0.8921], ["O", 0.2946, 0.0172, 0.9433], ["O", 0.2732, 0.291, 0.4631], ["Zr", 0.7802, 0.0106, 0.4825], ["O", 0.5338, 0.1787, 0.8477], ["O", 0.8015, 0.9781, 0.8581], ["O", 0.3988, 0.8893, 0.4366], ["Ta", 0.0523, 0.3236, 0.6104], ["O", 0.4966, 0.4564, 0.5564], ["O", 0.0127, 0.7137, 0.5229], ["O", 0.3089, 0.8114, 0.7689], ["O", 0.8248, 0.0101, 0.6234], ["O", 0.3338, 0.2495, 0.5361], ["Zr", 0.619, 0.0146, 0.8395], ["O", 0.3964, 0.3053, 0.7831], ["Zr", 0.4588, 0.7885, 0.9062], ["Zr", 0.0669, 0.154, 0.7727], ["Zr", 0.5221, 0.693, 0.6793], ["Ta", 0.2886, 0.4352, 0.7775], ["O", 0.1398, 0.7714, 0.7233], ["Zr", 0.6659, 0.3211, 0.8416], ["Zr", 0.2518, 0.9399, 0.7216], ["O", 0.085, 0.6599, 0.6379], ["O", 0.244, 0.9232, 0.6614], ["Zr", 0.9342, 0.4042, 0.7148], ["O", 0.9697, 0.2204, 0.7164], ["O", 0.6104, 0.1093, 0.7667], ["O", 0.6302, 0.6263, 0.9913], ["O", 0.4972, 0.1811, 0.9597], ["O", 0.872, 0.1191, 0.5247], ["O", 0.0525, 0.5498, 0.71], ["O", 0.1751, 0.0149, 0.5117], ["Zr", 0.1422, 0.9594, 0.8742], ["O", 0.8114, 0.4761, 0.831], ["O", 0.8674, 0.505, 0.5169], ["Zr", 0.9071, 0.5686, 0.6154], ["O", 0.5383, 0.7375, 0.8519], ["O", 0.9484, 0.2824, 0.9492], ["O", 0.768, 0.2687, 0.8934], ["O", 0.5879, 0.549, 0.7093], ["O", 0.7635, 0.2215, 0.4674], ["O", 0.3484, 0.6588, 0.6711], ["O", 0.1257, 0.1342, 0.4358], ["Zr", 0.9332, 0.06, 0.6843], ["Zr", 0.9384, 0.0833, 0.5812], ["O", 0.8912, 0.2814, 0.5771], ["O", 0.1422, 0.8317, 0.8276], ["O", 0.278, 0.4552, 0.7226], ["O", 0.5334, 0.7821, 0.7348], ["O", 0.4526, 0.6039, 0.9194], ["O", 0.0354, 0.4759, 0.5792], ["O", 0.7598, 0.0013, 0.9422], ["O", 0.7027, 0.7538, 0.9084], ["O", 0.4015, 0.395, 0.9796], ["O", 0.6534, 0.6595, 0.5319], ["O", 0.2305, 0.7686, 0.4741], ["O", 0.9415, 0.4117, 0.6506], ["O", 0.8225, 0.5344, 0.9069], ["O", 0.8462, 0.5642, 0.7422], ["Ta", 0.4899, 0.4414, 0.9194], ["Zr", 0.4212, 0.1141, 0.78], ["O", 0.8381, 0.6652, 0.6646], ["Zr", 0.4775, 0.7439, 0.7932], ["O", 0.7587, 0.3584, 0.7168], ["O", 0.4756, 0.8058, 0.9663], ["O", 0.6074, 0.0135, 0.4574], ["Ta", 0.6109, 0.5653, 0.5759], ["O", 0.1397, 0.5599, 0.795], ["O", 0.8851, 0.8463, 0.9788], ["O", 0.1195, 0.1414, 0.9821]]}, "structure_after_r2scan": {"lattice_angstrom": [[10.99, 0.0, 0.0], [0.0, 10.99, 0.0], [0.0, 0.0, 32.836]], "sites_fractional": [["Si", 0.0208, 0.0304, 0.4155], ["Si", 0.2296, 0.2291, 0.4182], ["Si", 0.984, 0.4808, 0.4129], ["Si", 0.284, 0.7861, 0.4266], ["Si", 0.5048, 0.9764, 0.4212], ["Si", 0.7829, 0.2733, 0.4194], ["Si", 0.5249, 0.5202, 0.4211], ["Si", 0.7313, 0.7232, 0.4184], ["Ge", 0.1274, 0.3696, 0.3749], ["Si", 0.3867, 0.1246, 0.3822], ["Ge", 0.1324, 0.8753, 0.3813], ["Si", 0.3793, 0.6329, 0.383], ["Ge", 0.625, 0.3715, 0.3802], ["Si", 0.8819, 0.1346, 0.3748], ["Ge", 0.6273, 0.8663, 0.3757], ["Si", 0.8784, 0.6286, 0.3765], ["Si", 0.0017, 0.2521, 0.3318], ["Ge", 0.2565, 0.0038, 0.3364], ["Si", 0.004, 0.7536, 0.3361], ["Ge", 0.2566, 0.5071, 0.3365], ["Si", 0.5, 0.249, 0.3364], ["Ge", 0.7533, 0.002, 0.335], ["Si", 0.4967, 0.7463, 0.3346], ["Ge", 0.7508, 0.5003, 0.335], ["Si", 0.1236, 0.1264, 0.2929], ["Si", 0.3764, 0.3736, 0.2929], ["Si", 0.1236, 0.6264, 0.2929], ["Si", 0.3764, 0.8736, 0.2929], ["Si", 0.6236, 0.1264, 0.2929], ["Si", 0.8764, 0.3736, 0.2929], ["Si", 0.6236, 0.6264, 0.2929], ["Si", 0.8764, 0.8736, 0.2929], ["Si", 0.9986, 0.0014, 0.2519], ["Si", 0.2514, 0.2486, 0.2519], ["Si", 0.9986, 0.5014, 0.2519], ["Si", 0.2514, 0.7486, 0.2519], ["Si", 0.4986, 0.0014, 0.2519], ["Si", 0.7514, 0.2486, 0.2519], ["Si", 0.4986, 0.5014, 0.2519], ["Si", 0.7514, 0.7486, 0.2519], ["Ge", 0.1236, 0.3736, 0.2101], ["Si", 0.3764, 0.1264, 0.2101], ["Ge", 0.1236, 0.8736, 0.2101], ["Si", 0.3764, 0.6264, 0.2101], ["Ge", 0.6236, 0.3736, 0.2101], ["Si", 0.8764, 0.1264, 0.2101], ["Ge", 0.6236, 0.8736, 0.2101], ["Si", 0.8764, 0.6264, 0.2101], ["Si", 0.9986, 0.2486, 0.1673], ["Ge", 0.2514, 0.0014, 0.1673], ["Si", 0.9986, 0.7486, 0.1673], ["Ge", 0.2514, 0.5014, 0.1673], ["Si", 0.4986, 0.2486, 0.1673], ["Ge", 0.7514, 0.0014, 0.1673], ["Si", 0.4986, 0.7486, 0.1673], ["Ge", 0.7514, 0.5014, 0.1673], ["Si", 0.1236, 0.1264, 0.1255], ["Si", 0.3764, 0.3736, 0.1255], ["Si", 0.1236, 0.6264, 0.1255], ["Si", 0.3764, 0.8736, 0.1255], ["Si", 0.6236, 0.1264, 0.1255], ["Si", 0.8764, 0.3736, 0.1255], ["Si", 0.6236, 0.6264, 0.1255], ["Si", 0.8764, 0.8736, 0.1255], ["Si", 0.0028, 0.998, 0.0829], ["Si", 0.2419, 0.257, 0.0839], ["Si", 0.0027, 0.499, 0.0839], ["Si", 0.2519, 0.7486, 0.0829], ["Si", 0.4966, 0.0056, 0.0831], ["Si", 0.752, 0.2445, 0.0829], ["Si", 0.5008, 0.494, 0.0845], ["Si", 0.7462, 0.7568, 0.0874], ["Ge", 0.1156, 0.3731, 0.0352], ["Si", 0.3681, 0.1373, 0.0436], ["Ge", 0.1266, 0.8702, 0.0381], ["Si", 0.3813, 0.6224, 0.0432], ["Ge", 0.6191, 0.3621, 0.0405], ["Si", 0.881, 0.1235, 0.0399], ["Ge", 0.6221, 0.8739, 0.0422], ["Si", 0.8757, 0.6347, 0.0501], ["Si", 0.0093, 0.2245, 0.9928], ["Ge", 0.2354, 0.029, 0.9984], ["Si", 0.9804, 0.7492, 0.0023], ["Ge", 0.2716, 0.4916, 0.9959], ["Si", 0.4705, 0.2626, 0.9968], ["Ge", 0.7744, 0.9716, 0.9991], ["Si", 0.5274, 0.7206, 0.0035], ["Ge", 0.739, 0.5221, 0.0106], ["O", 0.2538, 0.7617, 0.8974], ["Zr", 0.1519, 0.8258, 0.5231], ["O", 0.0533, 0.5342, 0.4523], ["Zr", 0.7491, 0.184, 0.7562], ["O", 0.1695, 0.3516, 0.6406], ["Zr", 0.4, 0.0966, 0.908], ["O", 0.8002, 0.8884, 0.5325], ["Zr", 0.7732, 0.7937, 0.6371], ["O", 0.839, 0.47, 0.9721], ["O", 0.0274, 0.0614, 0.8266], ["O", 0.0343, 0.6639, 0.9668], ["Ta", 0.6923, 0.4894, 0.7586], ["Zr", 0.1987, 0.5088, 0.6711], ["O", 0.7383, 0.457, 0.5894], ["Zr", 0.1283, 0.8049, 0.6207], ["Zr", 0.8466, 0.8586, 0.7801], ["Ta", 0.8202, 0.3752, 0.924], ["O", 0.5879, 0.6499, 0.6208], ["O", 0.6469, 0.3921, 0.942], ["Zr", 0.9594, 0.6884, 0.7059], ["O", 0.062, 0.9867, 0.7219], ["O", 0.9179, 0.3012, 0.7768], ["O", 0.2333, 0.4961, 0.5209], ["O", 0.03, 0.3097, 0.5032], ["Zr", 0.1767, 0.1757, 0.5113], ["Zr", 0.8202, 0.7112, 0.5204], ["O", 0.4124, 0.9941, 0.7219], ["Zr", 0.8579, 0.2992, 0.5181], ["Zr", 0.0556, 0.5083, 0.5115], ["O", 0.2602, 0.0452, 0.8712], ["O", 0.2323, 0.7688, 0.5721], ["O", 0.0752, 0.5457, 0.875], ["Zr", 0.3721, 0.3957, 0.5095], ["O", 0.7385, 0.0578, 0.7038], ["O", 0.8117, 0.7493, 0.8276], ["O", 0.9348, 0.9817, 0.4524], ["O", 0.0991, 0.1737, 0.5692], ["O", 0.3281, 0.5901, 0.7923], ["O", 0.6362, 0.3424, 0.786], ["O", 0.8783, 0.0413, 0.7681], ["Zr", 0.8797, 0.1324, 0.8637], ["O", 0.9577, 0.3001, 0.8671], ["Zr", 0.7148, 0.6221, 0.8526], ["O", 0.6633, 0.8911, 0.7811], ["O", 0.9802, 0.7276, 0.7682], ["O", 0.4444, 0.9281, 0.8032], ["O", 0.5921, 0.4518, 0.866], ["O", 0.227, 0.5459, 0.9473], ["Zr", 0.5934, 0.9412, 0.7227], ["Ta", 0.1525, 0.7014, 0.7808], ["O", 0.0377, 0.9065, 0.5762], ["O", 0.4731, 0.4601, 0.4624], ["O", 0.7414, 0.1603, 0.8195], ["O", 0.6339, 0.6181, 0.4324], ["Ta", 0.1216, 0.6518, 0.9143], ["O", 0.8297, 0.6964, 0.5858], ["O", 0.1373, 0.3064, 0.7938], ["O", 0.0153, 0.7928, 0.9009], ["Zr", 0.9751, 0.4278, 0.825], ["O", 0.6078, 0.608, 0.7923], ["O", 0.7795, 0.7843, 0.4617], ["O", 0.6175, 0.834, 0.6686], ["O", 0.9847, 0.1228, 0.6355], ["O", 0.43, 0.2918, 0.8898], ["O", 0.9721, 0.019, 0.9007], ["O", 0.2298, 0.0793, 0.7632], ["O", 0.9618, 0.8358, 0.6593], ["Zr", 0.8374, 0.866, 0.9133], ["O", 0.8211, 0.824, 0.7202], ["O", 0.878, 0.3857, 0.4289], ["O", 0.5012, 0.9455, 0.8965], ["O", 0.304, 0.0062, 0.9504], ["O", 0.2674, 0.2858, 0.4623], ["Zr", 0.7765, 0.9911, 0.4811], ["O", 0.5067, 0.1186, 0.8421], ["O", 0.7697, 0.9657, 0.8634], ["O", 0.3934, 0.8859, 0.4357], ["Ta", 0.0382, 0.2825, 0.6097], ["O", 0.4837, 0.4525, 0.5568], ["O", 0.0097, 0.6942, 0.5211], ["O", 0.2908, 0.8054, 0.7668], ["O", 0.8074, 0.9696, 0.6226], ["O", 0.3269, 0.2371, 0.5345], ["Zr", 0.5959, 0.9484, 0.8416], ["O", 0.3841, 0.2944, 0.7918], ["Zr", 0.435, 0.7684, 0.9067], ["Zr", 0.0501, 0.1379, 0.7687], ["Zr", 0.5167, 0.6633, 0.6798], ["Ta", 0.267, 0.415, 0.78], ["O", 0.1452, 0.7295, 0.7189], ["Zr", 0.6099, 0.2765, 0.8426], ["Zr", 0.2366, 0.9195, 0.7185], ["O", 0.0812, 0.6266, 0.6369], ["O", 0.232, 0.8936, 0.6589], ["Zr", 0.9182, 0.3771, 0.711], ["O", 0.958, 0.1937, 0.7123], ["O", 0.5764, 0.1124, 0.757], ["O", 0.6288, 0.6237, 0.9875], ["O", 0.4943, 0.178, 0.9578], ["O", 0.8592, 0.1033, 0.5221], ["O", 0.0472, 0.5113, 0.7068], ["O", 0.1789, 0.9981, 0.5091], ["Zr", 0.1144, 0.9425, 0.8684], ["O", 0.8101, 0.4973, 0.8115], ["O", 0.8632, 0.4913, 0.5172], ["Zr", 0.8977, 0.5323, 0.6109], ["O", 0.5352, 0.7566, 0.8493], ["O", 0.9414, 0.2678, 0.9509], ["O", 0.7363, 0.2443, 0.8906], ["O", 0.589, 0.5361, 0.7141], ["O", 0.762, 0.22, 0.4659], ["O", 0.3509, 0.6086, 0.6668], ["O", 0.1235, 0.1286, 0.4349], ["Zr", 0.913, 0.023, 0.684], ["Zr", 0.9144, 0.0436, 0.5785], ["O", 0.8791, 0.2466, 0.5773], ["O", 0.1267, 0.8086, 0.8239], ["O", 0.2672, 0.4224, 0.7249], ["O", 0.5068, 0.7666, 0.732], ["O", 0.4498, 0.5859, 0.9116], ["O", 0.0279, 0.4385, 0.5782], ["O", 0.7417, 0.99, 0.9474], ["O", 0.7223, 0.7318, 0.9038], ["O", 0.4016, 0.3879, 0.975], ["O", 0.6491, 0.6463, 0.53], ["O", 0.2267, 0.7564, 0.471], ["O", 0.9211, 0.3784, 0.6478], ["O", 0.8334, 0.5033, 0.8884], ["O", 0.8397, 0.5453, 0.7349], ["Ta", 0.5, 0.4257, 0.9166], ["Zr", 0.4056, 0.0993, 0.781], ["O", 0.8352, 0.6295, 0.6606], ["Zr", 0.4569, 0.7339, 0.7898], ["O", 0.7416, 0.3392, 0.7197], ["O", 0.4612, 0.7843, 0.9653], ["O", 0.6021, 0.0068, 0.4576], ["Ta", 0.6079, 0.5521, 0.5742], ["O", 0.1133, 0.5316, 0.7936], ["O", 0.8851, 0.8472, 0.981], ["O", 0.1186, 0.1326, 0.9808]]}, "definitions": "The barrier for holes is the channel's valence edge less the insulator's, and that for electrons is the insulator's conduction edge less the channel's. By our own rule, the glass's valence edge passes over one filled level for every 20 anions, which in oxides usually puts it 0.2 to 0.7 eV under the highest, and with nitrogen can put it further. Its conduction edge passes over up to as many empty levels that are spread over fewer than ten atoms.", "notes_on_the_results": {"why_null": "On silicon, melts by this potential put the conduction edges of Al₂O₃, AlN and ZrO₂ 0.9 to 1.7 eV below those from internal photoemission. Si₃Ge wasn't compared, but its faces are mostly silicon, so its barriers are left null too where the cations are mostly Al or mostly Zr."}, "run_times": ["r²SCAN and HSE06 on the channel's crystal in our DFT code (8 atoms): 120 s on 16 vCPUs (Intel Xeon).", "melt, quench and vibrations of the glass with PET-MAD, 6 runs (93 atoms): 1,764 to 1,951 s each on 4 vCPUs (AMD EPYC).", "r²SCAN relaxation of the glass in our DFT code, 6 runs (93 atoms): 109 to 373 s each on 16 vCPUs (AMD EPYC, Intel Xeon).", "levels of the glass in our DFT code, once with HSE06 and twice with dielectric-dependent PBE0, 6 runs (93 atoms): 173 to 375 s each on 16 vCPUs (AMD EPYC).", "melt and quench of the insulator on the channel with PET-MAD, 10 runs (228 atoms): 988 to 1,588 s each on 16 vCPUs (AMD EPYC, Intel Xeon).", "r²SCAN relaxation of the stack in our DFT code, 10 runs (228 atoms): 151 to 380 s each on 16 vCPUs (AMD EPYC, Intel Xeon)."]}